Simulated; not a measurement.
{"material": "amorphous Be₀.₈Al₀.₂O₁.₁ on Si", "family": "amorphous insulators on silicon, germanium and other cubic channels", "design": {"channel": "Si", "host": "Be", "guest": "Al", "share": 0.2, "nitrogen": 0}, "what": "one periodic stack of amorphous Be₀.₈Al₀.₂O₁.₁ and Si(001), with two interfaces", "formula": "Al16Be64O104Si88", "method": "A stack is periodic, with two abrupt interfaces on Si(001), and has no native oxide, interlayer, hydrogen or fixed charge. The insulator has just enough extra anions to take the electrons of the faces' cut bonds. The insulator was melted and quenched between the faces by the learned potential PET-MAD, with every mass set to 25 u, under restraints that keep the channel whole, its back bonds free of anions, the anions apart and the film unpolarised. Then r²SCAN relaxed it for up to about eight steps at one k-point, with the channel's inner planes held, and lined up the two sides by the potentials at their atoms. The insulator's edges are medians over 6 cells of the glass alone, which PET-MAD quenched and r²SCAN relaxed. They are from PBE0 with 1/ε∞ of exact exchange, in one snapshot of PET-MAD's zero-point and 300 K vibrations. The channel's edges are HSE06's at r²SCAN's lattice, with the valence edge raised as spin–orbit coupling raises r²SCAN's. The code is our DFT code, but for the channel's lattice and spin–orbit shift and the glass's ε∞, which are VASP's.", "check_against_measurements": {"summary": "This method failed its check, against internal photoemission from one group on 12 channels and photoemission from seven groups on silicon. Between channels, a change in the insulator's conduction edge over the channel's valence edge was 0.68 eV off (root mean square), where 0.5 was allowed and predicting no change gives 0.70. A change of insulator was 0.69 eV off for electrons, against 0.64, and 0.87 for holes, against 0.92. Without silica, both were about twice as far off as predicting no change. Against internal photoemission, the conduction edges of insulators other than silica lay 0.5 eV too low on silicon, on average, and 0.5 eV too high on germanium. Barriers for holes were 0.7 eV too high on average, and Al₂O₃'s and HfO₂'s on silicon 0.9 to 2.3 eV too high. Nine of the alloy channels weren't compared, SiGe among them. The channel's gap, which the barrier for electrons subtracts, is unchecked, as are the density, the permittivity and the bonds.", "properties": {}}, "caveats": ["The potential feels no long-range field, and it sets where the ions near the interface end up, and so the interface's dipole. Melting eight pairs again in r²SCAN moved their mean barriers by up to 0.7 eV, and the standard errors leave that out.", "A stack has a gap if r²SCAN gives it over 0.3 eV at its one k-point. The others are averaged in, and the mean is unsound if they are the majority.", "By our own rule, a cell is partly crystallised if its cations' strongest Bragg peak is over half a perfect crystal's. Glassy ones have 0.15 to 0.4 of it, and some lie between.", "The hybrid's gaps of these glasses can miss those of real films by about 2 eV either way. Silica's is 9.9 eV against a measured 8.9 (Afanas'ev and Stesmans, 2000)."], "this_stack": {"electron_barrier_ev": 1.892, "hole_barrier_ev": 4.991, "r2scan_gap_at_one_k_point_ev": 1.122}, "mean_of_all_stacks": {"electron_barrier_ev": 2.09, "hole_barrier_ev": 4.794, "percent_with_a_gap": 80.0}, "partly_crystallised": false, "strongest_bragg_peak_of_the_cations": 0.133, "mean_atom_of_the_channel_faces": {"bonds_to_insulator_anions": 2.0, "bonds_to_insulator_cations": 0.0, "bonds_along_the_face": 0.0, "share_with_under_four_bonds": 0.0}, "largest_force_left_ev_angstrom": 0.116, "quench_ps": 14.7, "structure_from_learned_potential": {"lattice_angstrom": [[10.88, 0.0, 0.0], [0.0, 10.88, 0.0], [0.0, 0.0, 31.262]], "sites_fractional": [["Si", 0.9776, 0.9762, 0.4369], ["Si", 0.2766, 0.2668, 0.434], ["Si", 0.978, 0.4723, 0.4376], ["Si", 0.2786, 0.7728, 0.4278], ["Si", 0.4841, 0.9805, 0.4406], ["Si", 0.7698, 0.2684, 0.4335], ["Si", 0.4818, 0.4785, 0.439], ["Si", 0.7828, 0.7559, 0.4399], ["Si", 0.1249, 0.3706, 0.3936], ["Si", 0.3849, 0.1233, 0.3928], ["Si", 0.1245, 0.8787, 0.3909], ["Si", 0.3833, 0.6203, 0.3913], ["Si", 0.6289, 0.3814, 0.3927], ["Si", 0.8773, 0.1228, 0.3923], ["Si", 0.6326, 0.871, 0.3983], ["Si", 0.88, 0.6193, 0.3922], ["Si", 0.0021, 0.2475, 0.3486], ["Si", 0.2523, 0.0043, 0.3485], ["Si", 0.0019, 0.7483, 0.3483], ["Si", 0.248, 0.4998, 0.3491], ["Si", 0.5055, 0.2518, 0.3489], ["Si", 0.7476, 0.9988, 0.3501], ["Si", 0.5068, 0.7521, 0.3499], ["Si", 0.75, 0.5037, 0.348], ["Si", 0.125, 0.125, 0.3045], ["Si", 0.375, 0.375, 0.3045], ["Si", 0.125, 0.625, 0.3045], ["Si", 0.375, 0.875, 0.3045], ["Si", 0.625, 0.125, 0.3045], ["Si", 0.875, 0.375, 0.3045], ["Si", 0.625, 0.625, 0.3045], ["Si", 0.875, 0.875, 0.3045], ["Si", 0.0, 0.0, 0.261], ["Si", 0.25, 0.25, 0.261], ["Si", 0.0, 0.5, 0.261], ["Si", 0.25, 0.75, 0.261], ["Si", 0.5, 0.0, 0.261], ["Si", 0.75, 0.25, 0.261], ["Si", 0.5, 0.5, 0.261], ["Si", 0.75, 0.75, 0.261], ["Si", 0.125, 0.375, 0.2175], ["Si", 0.375, 0.125, 0.2175], ["Si", 0.125, 0.875, 0.2175], ["Si", 0.375, 0.625, 0.2175], ["Si", 0.625, 0.375, 0.2175], ["Si", 0.875, 0.125, 0.2175], ["Si", 0.625, 0.875, 0.2175], ["Si", 0.875, 0.625, 0.2175], ["Si", 0.0, 0.25, 0.174], ["Si", 0.25, 0.0, 0.174], ["Si", 0.0, 0.75, 0.174], ["Si", 0.25, 0.5, 0.174], ["Si", 0.5, 0.25, 0.174], ["Si", 0.75, 0.0, 0.174], ["Si", 0.5, 0.75, 0.174], ["Si", 0.75, 0.5, 0.174], ["Si", 0.125, 0.125, 0.1305], ["Si", 0.375, 0.375, 0.1305], ["Si", 0.125, 0.625, 0.1305], ["Si", 0.375, 0.875, 0.1305], ["Si", 0.625, 0.125, 0.1305], ["Si", 0.875, 0.375, 0.1305], ["Si", 0.625, 0.625, 0.1305], ["Si", 0.875, 0.875, 0.1305], ["Si", 0.0061, 0.9908, 0.087], ["Si", 0.2488, 0.2506, 0.0858], ["Si", 0.9996, 0.4992, 0.0862], ["Si", 0.2493, 0.7487, 0.0858], ["Si", 0.5021, 0.9992, 0.084], ["Si", 0.7543, 0.2434, 0.0861], ["Si", 0.5044, 0.4965, 0.0903], ["Si", 0.742, 0.7594, 0.0869], ["Si", 0.1175, 0.3708, 0.0404], ["Si", 0.3791, 0.1287, 0.0418], ["Si", 0.1233, 0.8664, 0.0391], ["Si", 0.3806, 0.6174, 0.0476], ["Si", 0.6261, 0.3734, 0.0468], ["Si", 0.8808, 0.1106, 0.0437], ["Si", 0.6228, 0.8758, 0.0357], ["Si", 0.8671, 0.6296, 0.0481], ["Si", 0.0169, 0.2146, 0.9986], ["Si", 0.2358, 0.0177, 0.0009], ["Si", 0.9717, 0.7492, 0.9985], ["Si", 0.2738, 0.4773, 0.0044], ["Si", 0.4886, 0.2796, 0.9998], ["Si", 0.7833, 0.9773, 0.9942], ["Si", 0.5151, 0.7123, 0.9986], ["Si", 0.7314, 0.5173, 0.0059], ["Be", 0.1169, 0.8298, 0.7076], ["O", 0.5715, 0.2591, 0.9593], ["O", 0.3159, 0.378, 0.8176], ["O", 0.2344, 0.207, 0.4784], ["O", 0.2381, 0.5556, 0.9622], ["Be", 0.6365, 0.8254, 0.8582], ["O", 0.8743, 0.3679, 0.4538], ["Be", 0.1756, 0.236, 0.5897], ["O", 0.8002, 0.6607, 0.9152], ["Al", 0.9718, 0.2739, 0.7447], ["Be", 0.479, 0.163, 0.8663], ["Be", 0.6226, 0.1259, 0.5021], ["O", 0.6036, 0.1485, 0.6307], ["Al", 0.0027, 0.6861, 0.5787], ["O", 0.2189, 0.7999, 0.6735], ["O", 0.6507, 0.7563, 0.6461], ["Be", 0.3325, 0.8394, 0.9306], ["O", 0.3779, 0.8732, 0.447], ["O", 0.7652, 0.0584, 0.9499], ["Be", 0.6563, 0.6614, 0.6816], ["O", 0.8858, 0.0718, 0.5672], ["O", 0.8297, 0.0083, 0.7066], ["Be", 0.0663, 0.8722, 0.7931], ["Be", 0.8658, 0.3565, 0.9374], ["O", 0.1489, 0.8627, 0.7536], ["Be", 0.2328, 0.6682, 0.8732], ["Be", 0.4062, 0.5454, 0.6113], ["Be", 0.4015, 0.4539, 0.7865], ["Al", 0.2455, 0.814, 0.5217], ["Al", 0.5206, 0.0143, 0.6149], ["O", 0.9497, 0.8295, 0.5982], ["Al", 0.1833, 0.2012, 0.8865], ["O", 0.1019, 0.3666, 0.7569], ["O", 0.9972, 0.7595, 0.8082], ["O", 0.6774, 0.1846, 0.7336], ["Be", 0.1118, 0.5178, 0.7409], ["O", 0.7928, 0.6083, 0.7947], ["O", 0.9007, 0.0796, 0.8749], ["O", 0.7638, 0.8448, 0.825], ["Al", 0.9365, 0.3061, 0.6274], ["Be", 0.2854, 0.0205, 0.9059], ["O", 0.8815, 0.3939, 0.8237], ["Be", 0.6746, 0.8047, 0.6007], ["O", 0.0808, 0.6249, 0.6232], ["O", 0.3462, 0.9076, 0.8873], ["O", 0.8206, 0.4672, 0.9677], ["Be", 0.7302, 0.3091, 0.7207], ["O", 0.7092, 0.8861, 0.8991], ["Be", 0.3643, 0.3217, 0.7179], ["O", 0.8188, 0.793, 0.7495], ["Be", 0.9492, 0.9755, 0.5945], ["Be", 0.4314, 0.5242, 0.6937], ["O", 0.6378, 0.7068, 0.5635], ["Al", 0.6383, 0.6116, 0.8109], ["O", 0.6849, 0.1934, 0.4662], ["Be", 0.8806, 0.4925, 0.7874], ["Be", 0.4637, 0.4513, 0.5273], ["Be", 0.5021, 0.7617, 0.6503], ["O", 0.1361, 0.556, 0.6924], ["O", 0.3931, 0.4587, 0.6502], ["O", 0.5125, 0.0264, 0.4913], ["O", 0.5164, 0.5189, 0.4873], ["O", 0.8997, 0.1833, 0.7858], ["Al", 0.3554, 0.3927, 0.8763], ["O", 0.2291, 0.1488, 0.7702], ["Be", 0.8758, 0.8767, 0.7151], ["O", 0.7661, 0.5929, 0.7007], ["Be", 0.4058, 0.9801, 0.5314], ["O", 0.0941, 0.2731, 0.6285], ["Be", 0.8265, 0.4045, 0.8697], ["O", 0.988, 0.0084, 0.6407], ["Be", 0.324, 0.3336, 0.6416], ["Be", 0.6173, 0.2468, 0.9127], ["O", 0.9704, 0.5708, 0.7555], ["O", 0.4345, 0.0709, 0.5707], ["O", 0.3993, 0.8173, 0.5401], ["O", 0.9371, 0.8648, 0.8945], ["O", 0.4347, 0.2159, 0.7379], ["O", 0.5982, 0.7227, 0.7721], ["Be", 0.6964, 0.6047, 0.889], ["Be", 0.9621, 0.1885, 0.5569], ["O", 0.6239, 0.6112, 0.9871], ["O", 0.8828, 0.5865, 0.5592], ["O", 0.1254, 0.5819, 0.8834], ["O", 0.6744, 0.1783, 0.546], ["O", 0.6982, 0.3621, 0.677], ["O", 0.0371, 0.543, 0.4784], ["Be", 0.1695, 0.6682, 0.6617], ["Be", 0.6669, 0.0157, 0.9137], ["O", 0.8832, 0.8652, 0.4519], ["O", 0.5064, 0.3203, 0.8744], ["O", 0.5126, 0.6475, 0.6962], ["Al", 0.7358, 0.0992, 0.5903], ["O", 0.3634, 0.7513, 0.7528], ["Be", 0.8529, 0.4406, 0.5557], ["O", 0.1036, 0.1729, 0.5528], ["O", 0.1312, 0.0552, 0.9025], ["O", 0.0799, 0.9971, 0.8155], ["O", 0.2979, 0.9637, 0.9578], ["O", 0.9144, 0.3219, 0.5715], ["Be", 0.4512, 0.6208, 0.8549], ["O", 0.5891, 0.1125, 0.8945], ["Be", 0.4913, 0.7112, 0.741], ["O", 0.2541, 0.9747, 0.5201], ["Be", 0.2965, 0.8813, 0.7527], ["O", 0.3746, 0.3746, 0.9888], ["O", 0.3313, 0.7075, 0.8366], ["Be", 0.212, 0.0308, 0.7969], ["Al", 0.474, 0.6943, 0.564], ["O", 0.1032, 0.2324, 0.838], ["Be", 0.8268, 0.9137, 0.866], ["O", 0.837, 0.3697, 0.7453], ["Be", 0.329, 0.8992, 0.6762], ["O", 0.3974, 0.4519, 0.7362], ["Be", 0.0109, 0.984, 0.894], ["O", 0.7476, 0.6815, 0.4828], ["O", 0.6248, 0.9636, 0.7594], ["Al", 0.9841, 0.1243, 0.828], ["Be", 0.6908, 0.2355, 0.6537], ["Be", 0.7983, 0.4682, 0.6805], ["O", 0.6637, 0.9476, 0.5946], ["O", 0.2681, 0.2742, 0.6847], ["O", 0.4353, 0.735, 0.9548], ["Be", 0.1118, 0.6471, 0.4946], ["O", 0.4931, 0.3182, 0.5417], ["O", 0.8657, 0.8504, 0.9772], ["Be", 0.7134, 0.0474, 0.7317], ["Be", 0.896, 0.5671, 0.9342], ["Be", 0.4194, 0.2198, 0.5684], ["O", 0.5966, 0.6808, 0.8629], ["O", 0.0318, 0.035, 0.4801], ["O", 0.3875, 0.5475, 0.8929], ["O", 0.449, 0.904, 0.6486], ["Be", 0.8027, 0.3052, 0.7956], ["Al", 0.7322, 0.608, 0.5315], ["O", 0.3293, 0.9837, 0.7165], ["O", 0.7722, 0.2834, 0.905], ["Be", 0.1312, 0.2408, 0.6748], ["O", 0.3361, 0.1518, 0.8842], ["Be", 0.9156, 0.0902, 0.6739], ["O", 0.3121, 0.2683, 0.5976], ["O", 0.3319, 0.9464, 0.7995], ["O", 0.9452, 0.238, 0.9529], ["O", 0.9843, 0.8163, 0.6908], ["O", 0.1159, 0.7198, 0.5393], ["Be", 0.3797, 0.8575, 0.844], ["Be", 0.8379, 0.6441, 0.7405], ["Be", 0.1361, 0.6375, 0.9326], ["O", 0.0091, 0.1953, 0.698], ["Be", 0.8558, 0.7541, 0.8011], ["O", 0.4164, 0.541, 0.5613], ["Be", 0.9838, 0.8687, 0.6457], ["O", 0.6535, 0.3246, 0.8016], ["Be", 0.0373, 0.5309, 0.6578], ["Al", 0.4993, 0.981, 0.7968], ["O", 0.6987, 0.481, 0.8653], ["Be", 0.3424, 0.6285, 0.9342], ["O", 0.2019, 0.3582, 0.8991], ["Be", 0.0545, 0.6504, 0.7855], ["O", 0.716, 0.4415, 0.5404], ["O", 0.1829, 0.5979, 0.7786], ["Be", 0.6905, 0.8377, 0.7733], ["O", 0.2395, 0.7324, 0.9186], ["Be", 0.0866, 0.4522, 0.8923], ["Be", 0.327, 0.1171, 0.7339], ["O", 0.9435, 0.4462, 0.905], ["Be", 0.8464, 0.1609, 0.9183], ["O", 0.9224, 0.4445, 0.6564], ["O", 0.523, 0.8798, 0.8369], ["Be", 0.8298, 0.8015, 0.9205], ["O", 0.5016, 0.5188, 0.8156], ["O", 0.4277, 0.6836, 0.6184], ["O", 0.3743, 0.3749, 0.4467], ["O", 0.5026, 0.1314, 0.8147], ["Al", 0.1943, 0.291, 0.795], ["Be", 0.5978, 0.3943, 0.8431], ["O", 0.0082, 0.6561, 0.9585], ["Al", 0.5626, 0.2179, 0.773], ["Be", 0.6361, 0.3168, 0.5407], ["Be", 0.2897, 0.6834, 0.7875], ["Al", 0.1567, 0.0969, 0.5063], ["O", 0.1323, 0.1229, 0.9884], ["O", 0.825, 0.188, 0.6399], ["O", 0.2221, 0.7224, 0.4741]]}, "structure_after_r2scan": {"lattice_angstrom": [[10.88, 0.0, 0.0], [0.0, 10.88, 0.0], [0.0, 0.0, 31.262]], "sites_fractional": [["Si", 0.9757, 0.9802, 0.4351], ["Si", 0.2756, 0.2706, 0.4329], ["Si", 0.9767, 0.4756, 0.4363], ["Si", 0.2763, 0.7764, 0.4266], ["Si", 0.4812, 0.9843, 0.439], ["Si", 0.7682, 0.2717, 0.4322], ["Si", 0.4799, 0.4832, 0.4369], ["Si", 0.7812, 0.7607, 0.4379], ["Si", 0.1234, 0.3727, 0.3931], ["Si", 0.3832, 0.1265, 0.3921], ["Si", 0.123, 0.8816, 0.3901], ["Si", 0.3808, 0.6237, 0.3905], ["Si", 0.6275, 0.3843, 0.3921], ["Si", 0.875, 0.1253, 0.3914], ["Si", 0.6307, 0.8742, 0.3978], ["Si", 0.8783, 0.6219, 0.3917], ["Si", 0.0018, 0.2485, 0.348], ["Si", 0.2529, 0.0051, 0.3479], ["Si", 0.0018, 0.7488, 0.3478], ["Si", 0.2477, 0.5, 0.3486], ["Si", 0.5056, 0.2531, 0.3484], ["Si", 0.7474, 0.9994, 0.3493], ["Si", 0.5063, 0.7535, 0.3492], ["Si", 0.7503, 0.5042, 0.3473], ["Si", 0.125, 0.125, 0.3045], ["Si", 0.375, 0.375, 0.3045], ["Si", 0.125, 0.625, 0.3045], ["Si", 0.375, 0.875, 0.3045], ["Si", 0.625, 0.125, 0.3045], ["Si", 0.875, 0.375, 0.3045], ["Si", 0.625, 0.625, 0.3045], ["Si", 0.875, 0.875, 0.3045], ["Si", 0.0, 0.0, 0.261], ["Si", 0.25, 0.25, 0.261], ["Si", 0.0, 0.5, 0.261], ["Si", 0.25, 0.75, 0.261], ["Si", 0.5, 0.0, 0.261], ["Si", 0.75, 0.25, 0.261], ["Si", 0.5, 0.5, 0.261], ["Si", 0.75, 0.75, 0.261], ["Si", 0.125, 0.375, 0.2175], ["Si", 0.375, 0.125, 0.2175], ["Si", 0.125, 0.875, 0.2175], ["Si", 0.375, 0.625, 0.2175], ["Si", 0.625, 0.375, 0.2175], ["Si", 0.875, 0.125, 0.2175], ["Si", 0.625, 0.875, 0.2175], ["Si", 0.875, 0.625, 0.2175], ["Si", 0.0, 0.25, 0.174], ["Si", 0.25, 0.0, 0.174], ["Si", 0.0, 0.75, 0.174], ["Si", 0.25, 0.5, 0.174], ["Si", 0.5, 0.25, 0.174], ["Si", 0.75, 0.0, 0.174], ["Si", 0.5, 0.75, 0.174], ["Si", 0.75, 0.5, 0.174], ["Si", 0.125, 0.125, 0.1305], ["Si", 0.375, 0.375, 0.1305], ["Si", 0.125, 0.625, 0.1305], ["Si", 0.375, 0.875, 0.1305], ["Si", 0.625, 0.125, 0.1305], ["Si", 0.875, 0.375, 0.1305], ["Si", 0.625, 0.625, 0.1305], ["Si", 0.875, 0.875, 0.1305], ["Si", 0.0046, 0.992, 0.0869], ["Si", 0.2463, 0.2523, 0.0862], ["Si", 0.9984, 0.5, 0.0863], ["Si", 0.2486, 0.7493, 0.0858], ["Si", 0.5005, 0.0001, 0.0844], ["Si", 0.7528, 0.2447, 0.0863], ["Si", 0.5031, 0.4984, 0.0901], ["Si", 0.7414, 0.7595, 0.0869], ["Si", 0.1155, 0.3729, 0.0399], ["Si", 0.3744, 0.1286, 0.0429], ["Si", 0.1213, 0.8668, 0.0387], ["Si", 0.378, 0.6182, 0.0469], ["Si", 0.624, 0.3741, 0.0467], ["Si", 0.8788, 0.1119, 0.0433], ["Si", 0.6195, 0.8751, 0.0355], ["Si", 0.8641, 0.6282, 0.0478], ["Si", 0.016, 0.2153, 0.9985], ["Si", 0.2329, 0.0195, 0.0011], ["Si", 0.968, 0.7495, 0.999], ["Si", 0.2723, 0.4782, 0.0036], ["Si", 0.4815, 0.2791, 0.0022], ["Si", 0.781, 0.9753, 0.995], ["Si", 0.5125, 0.712, 0.998], ["Si", 0.7272, 0.5186, 0.0052], ["Be", 0.109, 0.8361, 0.7066], ["O", 0.5622, 0.247, 0.9621], ["O", 0.3078, 0.3889, 0.8152], ["O", 0.2332, 0.2138, 0.4779], ["O", 0.2358, 0.5557, 0.9607], ["Be", 0.6293, 0.8284, 0.8574], ["O", 0.8731, 0.3708, 0.4524], ["Be", 0.1665, 0.2449, 0.5877], ["O", 0.7972, 0.6633, 0.9138], ["Al", 0.9651, 0.2812, 0.7442], ["Be", 0.4732, 0.1715, 0.8681], ["Be", 0.6174, 0.1322, 0.5011], ["O", 0.594, 0.1574, 0.6301], ["Al", 0.9954, 0.6951, 0.5768], ["O", 0.2101, 0.8074, 0.6719], ["O", 0.641, 0.7647, 0.6445], ["Be", 0.3295, 0.8438, 0.931], ["O", 0.3753, 0.877, 0.4458], ["O", 0.7608, 0.0544, 0.9499], ["Be", 0.6457, 0.6715, 0.6804], ["O", 0.8774, 0.0806, 0.5661], ["O", 0.8221, 0.0195, 0.7057], ["Be", 0.0591, 0.8778, 0.7925], ["Be", 0.8588, 0.3555, 0.9367], ["O", 0.1405, 0.8659, 0.7527], ["Be", 0.2234, 0.6785, 0.8733], ["Be", 0.3986, 0.5532, 0.6084], ["Be", 0.3886, 0.4671, 0.7832], ["Al", 0.2386, 0.8216, 0.5202], ["Al", 0.5115, 0.0233, 0.6139], ["O", 0.9454, 0.8396, 0.5967], ["Al", 0.1787, 0.2051, 0.8869], ["O", 0.0946, 0.3749, 0.7557], ["O", 0.989, 0.7648, 0.8075], ["O", 0.6695, 0.1972, 0.7329], ["Be", 0.1044, 0.5254, 0.7394], ["O", 0.7788, 0.6145, 0.7912], ["O", 0.8969, 0.0837, 0.8752], ["O", 0.7571, 0.8523, 0.8233], ["Al", 0.9282, 0.3148, 0.6256], ["Be", 0.2815, 0.0239, 0.9063], ["O", 0.8833, 0.41, 0.8208], ["Be", 0.6667, 0.8132, 0.599], ["O", 0.072, 0.6334, 0.6218], ["O", 0.3429, 0.9111, 0.8872], ["O", 0.8163, 0.4691, 0.9663], ["Be", 0.7216, 0.3213, 0.7201], ["O", 0.7029, 0.8861, 0.8978], ["Be", 0.3577, 0.3256, 0.7163], ["O", 0.8141, 0.8037, 0.7482], ["Be", 0.9429, 0.9853, 0.5928], ["Be", 0.4221, 0.5306, 0.6911], ["O", 0.6311, 0.7155, 0.5617], ["Al", 0.623, 0.6271, 0.8056], ["O", 0.6842, 0.1994, 0.4661], ["Be", 0.8703, 0.5012, 0.7828], ["Be", 0.4572, 0.459, 0.5247], ["Be", 0.4923, 0.7702, 0.6478], ["O", 0.1274, 0.5631, 0.6907], ["O", 0.3856, 0.4663, 0.6472], ["O", 0.508, 0.0323, 0.4899], ["O", 0.5135, 0.5261, 0.4853], ["O", 0.8937, 0.1936, 0.7862], ["Al", 0.3495, 0.402, 0.8739], ["O", 0.2211, 0.1578, 0.7697], ["Be", 0.8695, 0.8879, 0.7139], ["O", 0.7571, 0.603, 0.6987], ["Be", 0.399, 0.9877, 0.5297], ["O", 0.0859, 0.2816, 0.627], ["Be", 0.8392, 0.4363, 0.866], ["O", 0.9803, 0.0189, 0.6393], ["Be", 0.3165, 0.341, 0.6394], ["Be", 0.6278, 0.2281, 0.9206], ["O", 0.9615, 0.582, 0.753], ["O", 0.4273, 0.0793, 0.5691], ["O", 0.3926, 0.826, 0.5386], ["O", 0.9323, 0.8678, 0.8931], ["O", 0.4283, 0.2219, 0.7379], ["O", 0.5928, 0.7395, 0.7666], ["Be", 0.691, 0.6079, 0.8883], ["Be", 0.9531, 0.197, 0.5543], ["O", 0.6204, 0.6111, 0.9849], ["O", 0.8756, 0.595, 0.5577], ["O", 0.1192, 0.5881, 0.8827], ["O", 0.6665, 0.1871, 0.5454], ["O", 0.6896, 0.3724, 0.676], ["O", 0.0349, 0.5464, 0.4775], ["Be", 0.1606, 0.6757, 0.6601], ["Be", 0.6605, 0.0134, 0.9141], ["O", 0.8824, 0.8687, 0.4503], ["O", 0.4951, 0.3266, 0.8715], ["O", 0.5013, 0.655, 0.694], ["Al", 0.7276, 0.1078, 0.5892], ["O", 0.354, 0.7595, 0.7518], ["Be", 0.8457, 0.4495, 0.5541], ["O", 0.0952, 0.1815, 0.551], ["O", 0.1271, 0.0571, 0.9012], ["O", 0.0717, 0.0041, 0.8135], ["O", 0.2956, 0.968, 0.9575], ["O", 0.9069, 0.3302, 0.5697], ["Be", 0.4407, 0.6283, 0.8516], ["O", 0.5837, 0.1119, 0.8948], ["Be", 0.4804, 0.7202, 0.7387], ["O", 0.2473, 0.9822, 0.5187], ["Be", 0.2876, 0.8894, 0.7522], ["O", 0.3722, 0.3755, 0.9872], ["O", 0.3173, 0.7189, 0.8357], ["Be", 0.2054, 0.0415, 0.7976], ["Al", 0.4673, 0.7018, 0.5612], ["O", 0.098, 0.2369, 0.8378], ["Be", 0.8198, 0.9134, 0.8658], ["O", 0.8302, 0.379, 0.7446], ["Be", 0.3196, 0.9071, 0.6751], ["O", 0.3886, 0.4569, 0.7328], ["Be", 0.0055, 0.988, 0.8937], ["O", 0.7439, 0.6888, 0.4812], ["O", 0.6199, 0.9779, 0.7595], ["Al", 0.9772, 0.1302, 0.8284], ["Be", 0.6814, 0.2448, 0.6528], ["Be", 0.7891, 0.4788, 0.678], ["O", 0.6549, 0.9564, 0.5938], ["O", 0.2623, 0.2805, 0.6823], ["O", 0.4331, 0.7375, 0.9538], ["Be", 0.1088, 0.6515, 0.4935], ["O", 0.4859, 0.3262, 0.5396], ["O", 0.8634, 0.8496, 0.9759], ["Be", 0.707, 0.0607, 0.7313], ["Be", 0.8908, 0.5695, 0.9346], ["Be", 0.4113, 0.2279, 0.566], ["O", 0.5944, 0.6824, 0.8597], ["O", 0.0267, 0.0437, 0.4781], ["O", 0.3825, 0.5561, 0.8903], ["O", 0.4388, 0.9114, 0.6471], ["Be", 0.8007, 0.3142, 0.796], ["Al", 0.7256, 0.6162, 0.5296], ["O", 0.3187, 0.9913, 0.7154], ["O", 0.7629, 0.274, 0.9102], ["Be", 0.1241, 0.249, 0.6733], ["O", 0.3307, 0.154, 0.8844], ["Be", 0.9083, 0.0998, 0.6729], ["O", 0.3032, 0.2764, 0.5954], ["O", 0.3244, 0.9561, 0.7986], ["O", 0.9466, 0.24, 0.952], ["O", 0.9766, 0.8273, 0.6891], ["O", 0.1097, 0.7269, 0.5378], ["Be", 0.3715, 0.8624, 0.8437], ["Be", 0.8289, 0.6555, 0.7384], ["Be", 0.1329, 0.64, 0.9334], ["O", 0.0014, 0.2046, 0.6969], ["Be", 0.8484, 0.7617, 0.7999], ["O", 0.4087, 0.5488, 0.5586], ["Be", 0.9783, 0.8792, 0.644], ["O", 0.6541, 0.3263, 0.8039], ["Be", 0.0283, 0.5395, 0.656], ["Al", 0.4932, 0.9889, 0.7972], ["O", 0.7005, 0.4794, 0.8682], ["Be", 0.339, 0.6329, 0.9334], ["O", 0.1984, 0.3639, 0.8971], ["Be", 0.0462, 0.6562, 0.7847], ["O", 0.7087, 0.4501, 0.5394], ["O", 0.1746, 0.6046, 0.777], ["Be", 0.6856, 0.8515, 0.7716], ["O", 0.2339, 0.7376, 0.9191], ["Be", 0.0845, 0.4574, 0.8916], ["Be", 0.3205, 0.1227, 0.7346], ["O", 0.9396, 0.4492, 0.9033], ["Be", 0.8447, 0.1585, 0.9206], ["O", 0.913, 0.454, 0.6541], ["O", 0.5154, 0.8806, 0.8351], ["Be", 0.8299, 0.8022, 0.9211], ["O", 0.4808, 0.5482, 0.808], ["O", 0.4214, 0.691, 0.6157], ["O", 0.3735, 0.3791, 0.4453], ["O", 0.4961, 0.1381, 0.8152], ["Al", 0.1857, 0.3, 0.7948], ["Be", 0.6129, 0.3784, 0.8498], ["O", 0.0039, 0.6576, 0.958], ["Al", 0.5566, 0.2255, 0.7741], ["Be", 0.6292, 0.3252, 0.5392], ["Be", 0.2805, 0.6918, 0.7868], ["Al", 0.1509, 0.1049, 0.5047], ["O", 0.1313, 0.1246, 0.9868], ["O", 0.8156, 0.1983, 0.6385], ["O", 0.2184, 0.7271, 0.4731]]}, "definitions": "The barrier for holes is the channel's valence edge less the insulator's, and that for electrons is the insulator's conduction edge less the channel's. By our own rule, the glass's valence edge passes over one filled level for every 20 anions, which in oxides usually puts it 0.2 to 0.7 eV under the highest, and with nitrogen can put it further. Its conduction edge passes over up to as many empty levels that are spread over fewer than ten atoms.", "run_times": ["r²SCAN and HSE06 on the channel's crystal in our DFT code (8 atoms): 26 s on 16 vCPUs (Intel Xeon).", "melt, quench and vibrations of the glass with PET-MAD, 6 runs (147 atoms): 2,526 to 6,368 s each on 4 vCPUs (AMD EPYC).", "r²SCAN relaxation of the glass in our DFT code, 6 runs (147 atoms): 114 to 233 s each on 16 vCPUs (AMD EPYC).", "levels of the glass in our DFT code, once with HSE06 and twice with dielectric-dependent PBE0, 6 runs (147 atoms): 139 to 283 s each on 16 vCPUs (AMD EPYC, Intel Xeon).", "melt and quench of the insulator on the channel with PET-MAD, 10 runs (272 atoms): 1,223 to 3,339 s each on 16 vCPUs (AMD EPYC, Intel Xeon).", "r²SCAN relaxation of the stack in our DFT code, 10 runs (272 atoms): 116 to 390 s each on 16 vCPUs (AMD EPYC, Intel Xeon)."]}